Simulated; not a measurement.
{"formula": "CrO2", "space_group": "P4_2/mnm", "property": "sound speeds, the Debye temperature, and rough estimates of the thermal conductivity", "method": {"name": "Christoffel's equation for sound, starting from the crystal as relaxed in optB88-vdW", "program": "VASP 6.6.1", "run_in": "optB88-vdW", "by_quantity": ["Debye temperature, longitudinal speed of sound, transverse speed of sound: optB88-vdW, from the elastic constants"], "in_general": "The elastic constants, from strained cells in the ground state's own method, give the speeds and the Debye temperature. Cahill's model gives the conductivity of a glass, and Slack's formula a rough one for the crystal, with no scattering calculated and the anharmonicity guessed from Poisson's ratio. In our test on 51 measured crystals, with r²SCAN's elastic constants, Slack's was typically off by a factor of 2.6, either way. The ground state's own program gives the stresses. Our own scripts fit the elastic constants to them, and apply the published formulas.", "caveats": ["The ground state's runs didn't search the filling of the open d or f shell, so a state of lower energy, perhaps with a gap, may have been missed."]}, "values": {"longitudinal_sound_speed_of_a_polycrystal_in_km/s": 9.01, "shear_sound_speed_of_a_polycrystal_in_km/s": 4.86, "Debye_mean_of_the_sound_speeds_in_km/s": 5.32, "highest_sound_speed_in_any_direction_in_km/s": 10.04, "lowest_sound_speed_in_any_direction_in_km/s": 2.83, "acoustic_impedance_of_a_polycrystal_in_MRayl": 43.9, "Debye_temperature_from_the_elastic_constants_in_K": 747, "least_lattice_thermal_conductivity_at_300_K_by_Cahill's_model_in_W/(m_K)": 1.59, "lattice_thermal_conductivity_at_300_K_by_Slack's_formula_in_W/(m_K)": null}, "structure": {"cell": {"a": 4.429, "c": 2.92}, "sites": [["Cr", "2a", 0, 0, 0], ["O", "4f", 0.3031, 0.3031, 0]], "relaxed_in": "optB88-vdW", "starting_structure": "a measured one from the Crystallography Open Database"}, "notes_on_the_results": {"notes": ["Sound, from the elastic constants by VASP's optB88-vdW: in a polycrystal 9.01 km/s lengthwise and 4.86 in shear, from a bulk modulus of 242 GPa, a shear modulus of 115 GPa and a density of 4.87 g/cm³. Its acoustic impedance is 43.9 MRayl.", "The three waves' speeds in km/s are 7.85, 6.86 and 5.27 along a; 9.91, 5.27 and 5.27 along c. Over all directions they range from 2.83 to 10.04.", "Debye temperature: 747 K, from a mean speed of 5.32 km/s, which is over the single crystal's directions and weights the slowest waves most.", "Cahill's model gives 1.59 W/(m K) at 300 K for the conductivity that its lattice would have as a glass, which is roughly the least that it could have.", "In optB88-vdW it is a metal, whose electrons carry and scatter heat, so Slack's estimate is left out."]}, "run_times": {"this_calculation": ["The learned potential PET-OMat, finite-difference Hessian to precondition DFT's relaxation, 5 runs (6 atoms): 12 to 13 s each on 4 vCPUs (AMD EPYC), summing to 63 s.", "VASP, optB88-vdW relaxation in a fixed cell for the elastic constants, 5 runs (6 atoms, 5,175 k-points, spin-polarised): from 4.2 min (1 step) to 61 min (5 steps) on 16 vCPUs, summing to 2.4 h.", "Together these used 39 vCPU-hours."]}}